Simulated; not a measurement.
{"formula": "NbV3W2", "space_group": "Cmmm", "property": "Bader charges", "method": {"name": "r²SCAN, with Bader's analysis of the density", "program": "our DFT code", "known_error": "In our tests on over 100 crystals, our DFT code's and VASP's mean charges of an element differed by 0.01 e in the median, and by about 0.3 e at most, in perchlorates, where our DFT code's match a calculation with all the electrons."}, "notes": ["Sites are numbered by element in the order of the structure's list, and are given only where an element's atoms differ by 0.05 e or more.", "A Bader charge is not an oxidation state: in a salt it's usually smaller, and in an alloy it also counts how the atoms share the space.", "Our own script averages the atoms' charges, and gives any maximum of the density on a bond between two like atoms of a non-metal or metalloid to those atoms.", "Electrons between the atoms, as in an electride, count as an atom's unless the density has a maximum there.", "The values leave out spin–orbit coupling."], "structure": {"cell": {"a": 4.356, "b": 13.13, "c": 6.212}, "sites": [["Nb", "4i", 0, 0.1656, 0], ["V", "4k", 0, 0, 0.2552], ["V", "8n", 0, 0.3354, 0.2563], ["W", "2b", 0.5, 0, 0], ["W", "2c", 0.5, 0, 0.5], ["W", "4j", 0, 0.1668, 0.5]], "relaxed_in": "r²SCAN", "starting_structure": "a calculated one from the Alexandria database"}, "values": {"mean_charges_e": {"Nb": 0.11, "V": 0.57, "W": -0.92}, "charges_of_unlike_sites_e": {"V1": 0.63, "V2": 0.55, "W1": -1.12, "W2": -0.73, "W3": -0.91}, "mean_basin_volumes_Å3": {"Nb": 16.5, "V": 11.0, "W": 19.7}}, "ground_state": {"method": "r²SCAN", "program": "our DFT code", "energy_above_hull_meV_per_atom": 62, "magnetic_order": "none"}, "run_times": {"this_property": ["Our DFT code, r²SCAN single point with Bader charges (12 atoms, 480 k-points): 84 s on 4 vCPUs (Intel Xeon)."]}}